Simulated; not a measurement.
{"formula": "Sc6Ni7Al16", "space_group": "Fm-3m", "property": "Raman spectrum", "method": {"name": "harmonic modes at Γ, from force constants by displacements in r²SCAN", "program": "The DFT code, with our own scripts for the modes and their symmetries", "known_error": "In our tests on 8 metals, half of 23 measured Raman lines were met within 2.1%, but three were 13 to 15% off."}, "notes": ["The lines' areas aren't calculated.", "Scattering by magnons is left out.", "The k-points can move a metal's low modes far: in our tests a denser mesh raised one by half in one metal, and made a large imaginary one real in another."], "caution": "Some of these results are doubtful; see the notes after them.", "values": {"lines_allowed_by_symmetry": 11, "strongest_line_cm-1": null, "strongest_line_percent_of_area": null, "strongest_line_efficiency_1e-9_per_cm_per_sr": null, "total_efficiency_1e-9_per_cm_per_sr": null, "lines": [{"frequency_cm-1": 118, "symmetry": "Eg", "kinetic_energy_and_motion": "Sc 85%"}, {"frequency_cm-1": 167, "symmetry": "T2g", "kinetic_energy_and_motion": "Sc 58%, Al 42%"}, {"frequency_cm-1": 194, "symmetry": "A1g", "kinetic_energy_and_motion": "Sc 97%"}, {"frequency_cm-1": 238, "symmetry": "T2g", "kinetic_energy_and_motion": "Al 99%"}, {"frequency_cm-1": 271, "symmetry": "Eg", "kinetic_energy_and_motion": "Al 85%"}, {"frequency_cm-1": 276, "symmetry": "A1g", "kinetic_energy_and_motion": "Al 98%"}, {"frequency_cm-1": 279, "symmetry": "T2g", "kinetic_energy_and_motion": "Al 74%, Sc 26%"}, {"frequency_cm-1": 294, "symmetry": "T2g", "kinetic_energy_and_motion": "Al 86%"}, {"frequency_cm-1": 371, "symmetry": "Eg", "kinetic_energy_and_motion": "Al 100%"}, {"frequency_cm-1": 380, "symmetry": "A1g", "kinetic_energy_and_motion": "Al 99%"}, {"frequency_cm-1": 387, "symmetry": "T2g", "kinetic_energy_and_motion": "Al 99%"}], "optical_modes_by_where_symmetry_allows_them": {"Raman": "3A1g + 3Eg + 5T2g", "infrared": "9T1u", "neither Raman nor infrared": "3A2u + 3Eu + 3T1g + 5T2u"}}, "structure": {"cell": {"a": 12.036}, "sites": [["Sc", "24e", 0.3034, 0, 0], ["Ni", "4a", 0, 0, 0], ["Ni", "24d", 0, 0.25, 0.25], ["Al", "32f", 0.1191, 0.1191, 0.1191], ["Al", "32f", 0.3328, 0.3328, 0.3328]], "relaxed_in": "r²SCAN", "starting_structure": "a calculated one from the Materials Project"}, "ground_state": {"method": "r²SCAN", "program": "dft", "energy_above_hull_meV_per_atom": 12, "magnetic_order": "ferromagnetic", "kind_of_order_is_decided_in_this_method": false}, "notes_on_the_results": {"notes": ["In r²SCAN the crystal has no gap, so any laser would be in resonance.", "A separate calculation of its harmonic spectrum, by frozen waves, found no imaginary mode at its own wavevectors.", "The remaining notes are on the crystal's structure and ground state.", "The magnetic order is undecided, since the lowest states are too close to rank with confidence. DFT often gives a metal weak moments that the real one lacks, so this one's may not be real."]}, "run_times": {"this_property": ["r²SCAN finite-difference Γ-point phonons with their ground state (29 atoms, 6×6×6 k-mesh, spin-polarised): 13 min on 16 vCPUs (AMD EPYC)."]}}